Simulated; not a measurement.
{"formula": "TaMo3Fe8", "space_group": "P3m1", "property": "magnetic moments under pressure", "method": {"name": "r²SCAN, from cells of slightly less and more volume with the shape and atoms relaxed, at 0 K", "program": "dft", "known_error": "In our tests of r²SCAN on three strongly magnetic metals, the net moment's fall with pressure was within 12% of the measured one in two of them, but three times too small in YFe₂, and in 29 crystals whose d ln m/d ln V was 1 or more, another meta-GGA found no magnetic order in half, and typically differed by a factor of two in the rest."}, "notes": ["The values leave out spin–orbit coupling.", "The remaining notes are on the crystal's structure and ground state.", "r²SCAN puts the magnetic metals Cr, Fe and Co too low in energy beside many of their compounds, so one that has been made can seem unstable, most of all where that element is among its competing phases.", "r²SCAN can give a metal moments that are too large, or that the real one lacks, and can choose the wrong order."], "values": {"log_moment_slope_with_log_volume": 0.92, "hydrostatic_bulk_modulus_GPa": 203}, "structure": {"cell": {"a": 4.819, "c": 7.863}, "sites": [["Ta", "1a", 0, 0, 0], ["Mo", "1a", 0, 0, 0.3836], ["Mo", "1b", "1/3", "2/3", 0.4988], ["Mo", "1b", "1/3", "2/3", 0.8749], ["Fe", "1c", "2/3", "1/3", 0.4386], ["Fe", "1c", "2/3", "1/3", 0.9377], ["Fe", "3d", 0.4972, 0.5028, 0.1899], ["Fe", "3d", 0.8359, 0.1641, 0.6879]], "relaxed_in": "r²SCAN", "starting_structure": "a calculated one from the Alexandria database"}, "ground_state": {"method": "r²SCAN", "program": "dft", "energy_above_hull_meV_per_atom": 119, "magnetic_order": "ferromagnetic"}, "notes_on_the_results": {"notes": ["With 2% less and more volume (steps of 0.02 in ln V), and the shape and atoms relaxed, in the same magnetic order, the pressure changes by +4.23 and −3.89 GPa, which is a bulk modulus of 203 GPa. Each 1% of volume changes a by 0.33% and c by 0.33%.", "The integral of the spin density's size, which is 2.01 μB per atom, changes by −1.88% when squeezed and by +1.81% when stretched, so d ln m/d ln V is 0.92. The net moment changes by −0.287 and +0.269 μB per formula unit."]}, "run_times": {"this_property": ["r²SCAN relaxation in a fixed cell, 5 runs (12 atoms, 700 k-points, spin-polarised): from 29 s to 46 s (both of those: 3 steps) on 16 vCPUs (AMD EPYC), summing to 3.2 min."]}}